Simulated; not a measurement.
{"formula": "CaPt2GeSi", "space_group": "P4/nmm", "property": "plasma frequency and Fermi velocity", "method": {"name": "r²SCAN", "program": "The DFT code and BoltzTraP2 26.3.1", "known_error": "In our tests on 28 metals, its plasma frequencies missed the measured ones by 13% in the median and were mostly too high, most of all in the magnets Fe and FeSn, at 1.7 and 2.6 times the measured."}, "notes": ["BoltzTraP2 interpolated the bands from 288 irreducible k-points. The sums over the Fermi surface are at 300 K, without spin–orbit coupling. The plasma frequency is Drude's, unscreened. All electrons are taken to have one mean free path λ, which isn't calculated. Correlations that make electrons heavier are left out."], "caution": "The crystal's structure or ground state is in some doubt; see the notes after the results.", "values": {"plasma_frequency_eV": 4.81, "rms_fermi_velocity_1e5_m_per_s": 6.1, "resistivity_times_mean_free_path_1e-16_ohm_m2": 13.2, "lowest_plasma_frequency_eV": 2.16, "highest_plasma_frequency_eV": 5.69, "resistivity_times_mean_free_path_along_best_axis_1e-16_ohm_m2": 9.4, "resistivity_times_mean_free_path_along_worst_axis_1e-16_ohm_m2": 73.0}, "structure": {"origin_choice": 2, "cell": {"a": 4.209, "c": 10.193}, "sites": [["Ca", "2c", 0.25, 0.25, 0.2565], ["Pt", "2a", 0.75, 0.25, 0], ["Pt", "2c", 0.25, 0.25, 0.6188], ["Ge", "2c", 0.25, 0.25, 0.8631], ["Si", "2b", 0.75, 0.25, 0.5]], "relaxed_in": "r²SCAN", "starting_structure": "a calculated one from the Open Quantum Materials Database"}, "ground_state": {"method": "r²SCAN", "program": "dft", "energy_above_hull_meV_per_atom": 11, "magnetic_order": "none"}, "notes_on_the_results": {"notes": ["The plasma frequency is 5.69 eV in the ab plane and 2.16 along c, with a root mean square of 4.81. On their own k-mesh, these sums have 0.43 states per eV and atom at the Fermi level.", "The resistivity times λ is 9.40 × 10⁻¹⁶ Ω m² in the ab plane and 73.0 along c, with a harmonic mean of 13.2.", "The remaining notes are on the crystal's structure and ground state.", "Another structure of this formula, one from OQMD in space group P4/nmm too but with its atoms arranged differently, lies 11 meV per atom below the crystal."]}, "run_times": {"this_property": ["r²SCAN single point with band energies (10 atoms, 256 k-points, bands at 50 k-points): 17 s on 4 vCPUs (Intel Xeon).", "r²SCAN single point with band energies, 4 runs (10 atoms, 256 k-points): from 13 s (bands at 126 k-points) to 14 s (bands at 320 k-points) on 16 vCPUs (AMD EPYC), summing to 53 s.", "BoltzTraP2, band interpolation and Boltzmann transport, 3 runs (10 atoms, 7 bands): from 6 s (50 irreducible k-points) to 11 s (288 irreducible k-points) on 4 vCPUs (AMD EPYC), summing to 23 s.", "Together these used 17 vCPU-minutes."]}}